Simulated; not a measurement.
{"formula": "K4Nb2Si8O23", "space_group": "P-1", "property": "band gap", "method": {"name": "HSE06, without phonons or spin–orbit coupling, but for the values that name the coupling", "program": "dft"}, "notes": ["Coordinates of k are in the reciprocal axes of the conventional cell."], "structure": {"cell": {"a": 6.751, "b": 7.84, "c": 10.969, "alpha": 76.22, "beta": 89.83, "gamma": 72.34}, "sites": [["K", "2i", 0.2768, 0.2503, 0.4737], ["K", "2i", 0.3285, 0.1802, 0.1433], ["Nb", "2i", 0.2145, 0.7838, 0.6989], ["Si", "2i", 0.0188, 0.4077, 0.7822], ["Si", "2i", 0.1782, 0.8045, 0.0134], ["Si", "2i", 0.1746, 0.7968, 0.3801], ["Si", "2i", 0.4773, 0.3234, 0.7705], ["O", "1a", 0, 0, 0], ["O", "2i", 0.0042, 0.3792, 0.2521], ["O", "2i", 0.0497, 0.0079, 0.3114], ["O", "2i", 0.0964, 0.648, 0.3263], ["O", "2i", 0.0808, 0.6442, 0.0831], ["O", "2i", 0.1515, 0.7511, 0.5284], ["O", "2i", 0.2588, 0.7777, 0.8813], ["O", "2i", 0.2611, 0.2752, 0.795], ["O", "2i", 0.372, 0.8019, 0.1032], ["O", "2i", 0.3861, 0.9114, 0.643], ["O", "2i", 0.4205, 0.7583, 0.3475], ["O", "2i", 0.4451, 0.5392, 0.7419]], "relaxed_in": "r²SCAN", "starting_structure": "a calculated one from the Materials Project"}, "values": {"band_gap_eV": 5.74, "gap_type": "direct", "valence_top_at": "zone-boundary point k = (0, 0.5, 0)", "conduction_bottom_at": "zone-boundary point k = (0, 0.5, 0)", "least_direct_gap_eV": 5.74, "band_gap_with_spin_orbit_eV": 5.74}, "ground_state": {"method": "r²SCAN", "program": "dft", "energy_above_hull_meV_per_atom": 0, "band_gap_eV": 4.52, "magnetic_order": "none"}, "notes_on_the_results": {"notes": ["Spin–orbit coupling doesn't change the gap in r²SCAN on this structure, and so is taken not to change HSE06's."], "on_the_method": {"known_error": "In our tests on 35 oxides of early transition metals to which it gave over 4 eV, HSE06's gap was always wider than the measured one, mostly an edge of absorption, by 1.0 eV on average."}}, "run_times": {"this_property": ["HSE06 single point with band energies (37 atoms, 12 k-points, bands at 6 k-points): 47 s on 16 vCPUs (AMD EPYC).", "r²SCAN+SOC single point with band energies (37 atoms, 24 k-points, with a search for the band edges over many further k-points): 42 s on 16 vCPUs (AMD EPYC).", "Together these used 24 vCPU-minutes.", "Of these, the runs added for a study of the band edges with spin–orbit coupling (methods run: r²SCAN+SOC) used 11 vCPU-minutes.", "A calculation may also rest on runs that weren't added for it."]}}